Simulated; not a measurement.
{"formula": "CuZrTiS4", "space_group": "Imma", "property": "band gap", "method": {"name": "HSE06, without phonons or spin–orbit coupling", "program": "dft", "known_error": "In our tests on 44 magnetic insulators of 3d metals, HSE06 missed the measured gap, mostly an edge of absorption, by 0.7 eV on average, and was usually too wide."}, "notes": ["The least direct gap is taken within one spin.", "HSE06's band edges were sought on its k-mesh, at points where the ground state's bands lie at or near their edges, and where its own levels pointed to a narrower gap. So a place that symmetry doesn't fix is usually taken from those bands, and is only rough.", "HSE06 can hold up moments and open a false gap in a compound that is really a metal, as many with one d electron or a mixed valence are.", "Coordinates of k are in the reciprocal axes of the conventional cell.", "The remaining notes are on the crystal's structure and ground state.", "Without a U, r²SCAN can turn an insulating sulfide or selenide with moments into a metal, as r²SCAN did GaV₄S₈ in our tests, though most such metals had no gap in HSE06 either."], "caution": "The crystal's structure or ground state is in some doubt; see the notes after the results.", "values": {"band_gap_eV": 0.06, "gap_type": "indirect", "valence_top_at": "near k = (0.5, 0, 0)", "conduction_bottom_at": "Γ", "least_direct_gap_eV": 0.49, "least_direct_gap_at": "near k = (0, 0, 0.17)", "sizes_of_the_largest_moments_within_atomic_spheres_μB": {"Ti": 0.76}}, "structure": {"cell": {"a": 7.142, "b": 7.317, "c": 10.186}, "sites": [["Cu", "4e", 0, 0.25, 0.631], ["Zr", "4a", 0, 0, 0], ["Ti", "4c", 0.25, 0.25, 0.25], ["S", "8h", 0, 0.014, 0.2517], ["S", "8i", 0.2495, 0.25, 0.4931]], "relaxed_in": "r²SCAN", "starting_structure": "a calculated one from the Materials Project"}, "ground_state": {"method": "r²SCAN", "program": "dft", "energy_above_hull_meV_per_atom": 5, "band_gap_eV": 0.0, "magnetic_order": "ferromagnetic", "kind_of_order_is_decided_in_this_method": false}, "notes_on_the_results": {"notes": ["Both edges belong to the majority spin.", "The remaining notes are on the crystal's structure and ground state.", "The magnetic order is undecided, since the lowest states are too close to rank with confidence. DFT often gives a metal weak moments that the real one lacks, so this one's may not be real."]}, "run_times": {"this_property": ["HSE06 single point with band energies, 4 runs (14 atoms, 4×4×4 k-mesh, spin-polarised): from 11 min (bands at 6 k-points) to 17 min (bands at 8 k-points) on 16 vCPUs (AMD EPYC), summing to 55 min.", "HSE06 single point with band energies (14 atoms, 4×4×4 k-mesh, bands at 6 k-points, spin-polarised): 5.2 min on 32 vCPUs (AMD EPYC).", "PBEsol+U single point, 2 runs (14 atoms, 2×2×2 k-mesh, spin-polarised): 12 s each on 4 vCPUs (AMD EPYC).", "PBEsol+U search for the lowest filling of the orbitals (14 atoms, 2×2×2 k-mesh, spin-polarised, light settings): 2.5 min on 4 vCPUs (AMD EPYC).", "Together these used 18 vCPU-hours."]}}